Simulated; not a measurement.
{"title": "A matched pair for the selective deposition of SiO₂: SiH₃(NiPr₂), with SiMe₃(NMe₂) as the inhibitor, on W(110) and on Si₃N₄", "precursor": "SiH₃(NiPr₂) [(diisopropylamino)silane]", "inhibitor": "SiMe₃(NMe₂) [(dimethylamino)trimethylsilane]", "co-reactant": "H₂O [water]", "series": ["Selective deposition: SiH₃(NiPr₂) [(diisopropylamino)silane], after SiMe₃(NMe₂) [(dimethylamino)trimethylsilane], on two surfaces. The first is each member in turn, and the second is amorphous Si₃N₄ with 4.3 NH₂ and 4.3 NH per nm²", "Selective deposition: each precursor, after SiMe₃(NMe₂) [(dimethylamino)trimethylsilane], on two surfaces. The first is bare W(110), and the second is amorphous Si₃N₄ with 4.3 NH₂ and 4.3 NH per nm²"], "method": "Plane-wave PAW DFT, on periodic slabs. Learned potentials quenched any glass and proposed the poses and paths, and r²SCAN+rVV10 refined the lowest, so it gives the structures, bond lengths and charges. The other functionals' energies are single points on those structures, with hybrids only where the slab has a gap. A lower pose or path may exist, and only a few sorts of first reaction were searched. On a layer those were up to three sorts at what is left of the surface, and one attack on the inhibitor.", "known_errors": "Such calculations failed our test of whether they predict a measured selectivity. A kinetic rule, which we fixed beforehand, turned their energies into a call of growth on one surface, on the other, or with no selectivity. It was right for 22 of 50 published cases (44%), where always saying “no selectivity” is right for 25. Of the 25 selective cases it got 6 and had 3 backwards, and it called 9 of the other 25 selective. Where all the functionals agreed it was right for 19 of 38. On 24 further cases it got 11, as does that same guess. This tests the slabs, the energies and that rule together, and says nothing of any one energy's accuracy. The simpler comparisons of rates that are given here weren't tested themselves, and neither they nor the methods' agreement should be read as a forecast of whether or where a film grows. Each surface is one small, ideal patch, which is taken to stay as it is. A rate is that of the most reactive site that was found, however scarce, so a face with few such sites can seem as reactive as one with many. Steps, grain boundaries, dirt, later reactions, the precursor's decomposition in the gas and the growth of nuclei are left out, so a ratio of first steps' rates isn't a film's selectivity. This method's transition states missed our check against measurements: r²SCAN+rVV10 put 18 of 19, mostly of small molecules on silicon and metals, lower against the gas than experiments do, and was off by 0.38 eV on average (76% of their mean size, or 3.7 decades in a rate at 250 °C), and rev-vdW-DF2 by 0.30 eV (59%). A second check judged r²SCAN+rVV10's mean errors by pass marks that we fixed beforehand. Its measurements are mostly of small molecules, and its desorptions mostly of weakly bound ones, near 200 K. The 55 free-energy barriers to desorption from metals were 22% off, mostly too high, which passes, but is no better than guessing one value for all (rev-vdW-DF2 was 30% off, mostly too low, and misses). Without Au and Ag r²SCAN+rVV10's error is 32%, which would miss. The 31 on bare oxides and graphite were 18% off, which passes (rev-vdW-DF2 was 29% off, and misses). The 20 prefactors of desorption were 1.5 decades off, mostly too high, which only just passes, but is no better than guessing one value for all. The 16 free-energy barriers to a first reaction on metals were 26% off, mostly too low, which misses (rev-vdW-DF2 was 26% off, mostly too low, and misses). The 14 free-energy barriers to a layer's decomposition on metals were 51% off, mostly too high, which misses, and is no better than guessing one value for all (rev-vdW-DF2 was 50% off, and misses). The worst was four times too high, in a perfect layer that left its fragments no free site, and 3 more layers gave no value. The 10 chances that a precursor reacts at a collision were 4.2 decades off, too high in 8, which misses, and is no better than guessing one value for all (rev-vdW-DF2 was 4.0 decades off, too high in 8, and misses). About half of those references are our estimates from the dose that saturates a face, whereas the calculation is for its best site. The 12 chances that H₂ or CH₄ reacts at a collision with a metal were 1.6 decades off, too high in 12, which passes (rev-vdW-DF2 was 1.0 decades off, too high in 10, and passes). The 43 full layers' densities were 27% off, which misses. On metals the outcome was right for 42 of 43 molecules that react on heating, and 18 of 27 that leave whole, which misses. Another 5 of its slowest cases hadn't ended. No rate was checked for a precursor of Mo, Ru or Hf, on a native oxide, or for any precursor on a layer. The Si₃N₄ slab isn't in its lowest form. The values here count from the slab as it was prepared, unless they say otherwise.", "definitions": "Energies are electronic ones, in eV, with no zero-point term. A binding energy, a top and a reaction energy count from the surface and the molecule apart, and are negative where they lie lower. A reaction's top is its highest saddle, or what stands in for one, and its products may lie higher still. Its barrier is that top above the whole molecule's bound state, as it's given. No barrier was searched between that state and the gas or a path's start, so the desorption barrier is taken as the binding's size. A reaction's values are those of the site where its path was followed, and its product may lie lower at another. A table of the fastest reaction's rates takes each method's own fastest at each temperature. But on a layer each reaction's way in from the gas was followed too, and gives the top where it's the harder step. A layer's loss counts from the intact layer, with any co-reactant apart. It's that of one of the better-held molecules, so a weaker one may go sooner, and the last ones later. A method that has no value for it is given r²SCAN+rVV10's in the fates. Those and the uptakes are a freshly dosed layer's, before any co-reactant. A star marks what is bound to the surface, and ·H a molecule or ligand that has taken up a hydrogen.", "rates": {"about": "Rates are by transition-state theory, from each named method's energies on r²SCAN+rVV10's structures, with a value for each temperature. The spread is the range of the methods' logarithms. rev-vdW-DF2 and optB88-vdW are close kin, so their agreement shows little. Gases are ideal, with their translation, rigid rotation, symmetry number and spin. Calculated vibrations are r²SCAN+rVV10's harmonic ones, of the whole molecule and of the surface's light atoms that it engages. A small imaginary one counts as real, and any under 50 cm⁻¹ is raised to that. Vibrations from the clean face are r²SCAN+rVV10's harmonic ones for the same sort of state without the inhibitor, so they leave out any entropy that crowding takes. Estimated vibrations come from a rule of ours, which turns a gas's rigid motions into soft vibrations and is fitted to calculated ones, so their prefactors are only typical ones. On 919 calculated states, most of them outside that fit, it misses the free energy's thermal part by 12% on average (about 13-fold in a rate at 280 °C), and by far more with bulky ligands, so it's shifted to match a like calculated state where there is one. Every site is taken to cover 0.2 nm², to match the calculated one, to ignore its neighbours and to trap each molecule that strikes it while it's empty. Desorption follows from that by detailed balance. “At once” marks a constant over kT/h, about 10¹³ s⁻¹, where this theory fails and no spread is given. A reaction's rate is how fast an unreacted site is converted for good, if that were its only reaction. A product can fall back until its by-product leaves, or until a further step uses it up, which is assumed to take a second. Only the time that a site spends unreacted is counted, so a rate can exceed that step's. A reaction with no barrier, whose product lies below the bound molecule, is taken straight from the gas, with no wait as that molecule, so its rate is an upper limit. A layer's group that leaves as a molecule counts as lost only once it's in the gas. An H atom that splits off an arriving molecule on a metal is assumed not to return. The rate includes the wait for a molecule, so it can't exceed the collisions, and methods that all reach that limit may still differ on the barrier. Tunnelling, other conformers and a weakly bound molecule's free gliding are left out, so the spread isn't the whole error. These are single steps on an ideal face, and not rates of growth.", "celsius": [150, 250, 350], "pressures_Pa": {"precursor": 10, "inhibitor": 100, "co-reactant": 100}}, "surfaces": {"W(110)": {"is": "bare W(110)", "work_function_eV": {"r²SCAN+rVV10": 4.99}}, "Si₃N₄": {"is": "amorphous Si₃N₄ with 4.3 NH₂ and 4.3 NH per nm²", "note": "This is one patch of 1.2 nm² of one glass, whose sites differ from each other and from other patches'. Its top has tetrahedra that share an edge, which may be unusually reactive.", "slab's_band_edges_from_the_vacuum_eV": {"r²SCAN+rVV10": {"highest_filled": -4.53, "lowest_empty": -0.76}, "HSE06-D3(BJ)": {"highest_filled": -5.15, "lowest_empty": -0.75}}}}, "precursor_on_the_clean_surfaces": {"W(110)": {"cell": "1.13 nm², 64 atoms before the gas, 3×3 k-points and 510 eV", "whole_molecule": {"held_by": "3 bonds between its Si and the face's W and 3 bonds between its H and the face's W", "shortest_distances_Å": {"its Si to the face's W": 2.49, "its H to the face's W": 1.8}, "its_most_stretched_bond": "Si–H, by 18%", "bader_charge_of_the_bound_molecule_e": -0.64, "binding_energy_eV": {"r²SCAN+rVV10": -3.71, "rev-vdW-DF2": -3.17, "optB88-vdW": -3.0, "spread": "0.71 eV (19%)"}, "vibrations": "calculated", "desorption": {"log10_prefactor_per_second_at_250_C": 19.0, "log10_rate_constant_per_second": {"r²SCAN+rVV10": [-24.8, -16.4, -10.8], "rev-vdW-DF2": [-18.4, -11.2, -6.4], "optB88-vdW": [-16.5, -9.7, -5.1], "spread": [8.3, 6.7, 5.7]}}}, "fastest_reaction_by_r²SCAN+rVV10_at_250_C": {"equation": "SiH₃(NiPr₂) → SiH₂(NiPr₂)* + H*", "doubts": ["Some of these results are doubtful; see the notes after them."], "sort": "scission of its Si–H bond", "bader_charge_of_the_gas's_atoms_at_its_end_e": -0.89, "vibrations": "calculated", "notes_on_the_results": {"doubts": ["No barrier was found on the path to its product, so its rate is an upper limit."]}}, "log10_rate_of_the_fastest_reaction_per_site_per_second": {"r²SCAN+rVV10": [4.3, 4.3, 4.3], "rev-vdW-DF2": [4.3, 4.3, 4.3], "optB88-vdW": [4.3, 4.3, 4.3], "spread": [0.0, 0.0, 0.0]}, "other_reactions": [{"equation": "SiH₃(NiPr₂) → SiH₃* + NiPr₂*", "doubts": ["Some of these results are doubtful; see the notes after them."], "r²SCAN+rVV10": {"top_eV": -3.14}, "notes_on_the_results": {"doubts": ["At 250 °C its product mostly falls back.", "Its reaction energy is that of a lower form of the product, to which no way was calculated."]}}]}, "Si₃N₄": {"cell": "1.16 nm², 105 atoms before the gas, 1×1 k-points and 510 eV", "whole_molecule": {"held_by": "no bond or hydrogen bond, going by distances", "shortest_distances_Å": {"its Si to the face's H": 2.71}, "bader_charge_of_the_bound_molecule_e": -0.01, "binding_energy_eV": {"r²SCAN+rVV10": -0.68, "rev-vdW-DF2": -0.59, "optB88-vdW": -0.82, "HSE06-D3(BJ)": -0.81, "ωB97M-V": -0.78, "spread": "0.23 eV (34%)"}, "vibrations": "calculated", "desorption": {"log10_prefactor_per_second_at_250_C": 17.8, "log10_rate_constant_per_second": {"r²SCAN+rVV10": [11.0, 12.3, "at once"], "rev-vdW-DF2": [12.0, "at once", "at once"], "optB88-vdW": [9.4, 11.0, 12.1], "HSE06-D3(BJ)": [9.4, 11.0, 12.1], "ωB97M-V": [9.8, 11.3, 12.3], "spread": [2.6, null, null]}}}, "fastest_reaction_by_r²SCAN+rVV10_at_250_C": {"equation": "N–H* + SiH₃(NiPr₂) → N–SiH₃* + HNiPr₂", "doubts": ["Some of these results are doubtful; see the notes after them."], "sort": "exchange of its NiPr₂ with the face's N–H", "lengths_at_its_top_Å": {"N–H, parting": 1.18, "H–N, forming": 1.44, "Si–N, forming": 1.86}, "barrier_eV": {"r²SCAN+rVV10": 1.21, "rev-vdW-DF2": 1.17, "optB88-vdW": 1.24, "HSE06-D3(BJ)": 1.19, "ωB97M-V": 1.35, "spread": "0.18 eV (15%)"}, "top_eV": {"r²SCAN+rVV10": 0.53, "rev-vdW-DF2": 0.58, "optB88-vdW": 0.42, "HSE06-D3(BJ)": 0.37, "ωB97M-V": 0.57, "spread": "0.21 eV (40%)"}, "reaction_energy_with_the_by_product_in_the_gas_eV": {"r²SCAN+rVV10": -0.5, "rev-vdW-DF2": -0.48, "optB88-vdW": -0.51, "HSE06-D3(BJ)": -0.6, "ωB97M-V": -0.51, "spread": "0.12 eV (24%)"}, "desorption_barrier_of_the_by_product_eV": {"r²SCAN+rVV10": 0.41, "rev-vdW-DF2": 0.34, "optB88-vdW": 0.54, "HSE06-D3(BJ)": 0.47, "ωB97M-V": 0.48, "spread": "0.20 eV (49%)"}, "vibrations": "calculated", "log10_prefactor_per_second_at_250_C": 11.4, "notes_on_the_results": {"doubts": ["Another proposed path, which might be lower, came to nothing in DFT."]}}, "log10_rate_of_the_fastest_reaction_per_site_per_second": {"r²SCAN+rVV10": [-8.3, -7.1, -6.3], "rev-vdW-DF2": [-8.9, -7.7, -6.8], "optB88-vdW": [-7.0, -6.1, -5.5], "HSE06-D3(BJ)": [-6.5, -5.7, -5.1], "ωB97M-V": [-8.9, -7.6, -6.7], "spread": [2.4, 2.0, 1.7]}, "other_reactions": [{"equation": "N–H* + SiH₃(NiPr₂) → N–SiH₂(NiPr₂)* + H₂", "doubts": ["Some of these results are doubtful; see the notes after them."], "r²SCAN+rVV10": {"top_eV": 0.64, "reaction_energy_with_the_by_product_in_the_gas_eV": -0.91, "the_same_with_the_product_settled_to_a_lower_form_which_the_rates_do_not_use_eV": -1.09}, "notes_on_the_results": {"doubts": ["Another proposed path, which might be lower, came to nothing in DFT."]}}]}}, "inhibitor_on_the_clean_surfaces": {"W(110)": {"cell": "1.13 nm², 64 atoms before the gas, 3×3 k-points and 510 eV", "whole_molecule": {"held_by": "1 bond between its N and the face's W", "shortest_distances_Å": {"its N to the face's W": 2.41}, "its_most_stretched_bond": "Si–N, by 6%", "bader_charge_of_the_bound_molecule_e": -0.08, "binding_energy_eV": {"r²SCAN+rVV10": -1.38, "rev-vdW-DF2": -1.11, "optB88-vdW": -1.14, "spread": "0.27 eV (20%)"}, "vibrations": "calculated", "desorption": {"log10_prefactor_per_second_at_250_C": 19.1, "log10_rate_constant_per_second": {"r²SCAN+rVV10": [3.1, 6.2, 8.3], "rev-vdW-DF2": [6.4, 8.8, 10.5], "optB88-vdW": [6.1, 8.6, 10.2], "spread": [3.3, 2.6, 2.2]}}}, "fastest_reaction_by_r²SCAN+rVV10_at_250_C": {"equation": "SiMe₃(NMe₂) → C₅H₁₄NSi* + H*, by C–H scission", "doubts": ["Some of these results are doubtful; see the notes after them."], "sort": "scission of one of its C–H bonds", "lengths_at_its_top_Å": {"C–H, parting": 1.39}, "bader_charge_of_the_gas's_atoms_at_its_end_e": -1.13, "barrier_eV": {"r²SCAN+rVV10": 0.32, "rev-vdW-DF2": 0.34, "optB88-vdW": 0.43, "spread": "0.11 eV (34%)"}, "top_eV": {"r²SCAN+rVV10": -1.06, "rev-vdW-DF2": -0.76, "optB88-vdW": -0.7, "spread": "0.36 eV (34%)"}, "reaction_energy_eV": {"r²SCAN+rVV10": -2.61, "rev-vdW-DF2": -2.16, "optB88-vdW": -2.03, "spread": "0.58 eV (22%)"}, "vibrations": "calculated", "log10_prefactor_per_second_at_250_C": 12.1, "notes_on_the_results": {"doubts": ["Its reaction energy is that of a lower form of the product, to which no way was calculated."]}}, "log10_rate_of_the_fastest_reaction_per_site_per_second": {"r²SCAN+rVV10": [5.4, 5.3, 5.3], "rev-vdW-DF2": [5.4, 5.3, 4.8], "optB88-vdW": [5.4, 5.2, 4.4], "spread": [0.0, 0.1, 0.9]}, "other_reactions": [{"equation": "SiMe₃(NMe₂) → SiMe₃* + NMe₂*", "doubts": ["Some of these results are doubtful; see the notes after them."], "r²SCAN+rVV10": {"reaction_energy_eV": -2.57}, "notes_on_the_results": {"doubts": ["No path was found.", "On its path the molecule comes near its periodic image, so the values include that contact."]}}]}, "Si₃N₄": {"cell": "1.16 nm², 105 atoms before the gas, 1×1 k-points and 510 eV", "whole_molecule": {"held_by": "1 hydrogen bond between its N and the face's H", "shortest_distances_Å": {"its N to the face's H": 2.12}, "bader_charge_of_the_bound_molecule_e": 0.01, "binding_energy_eV": {"r²SCAN+rVV10": -0.71, "rev-vdW-DF2": -0.63, "optB88-vdW": -0.85, "HSE06-D3(BJ)": -0.76, "ωB97M-V": -0.79, "spread": "0.22 eV (31%)"}, "vibrations": "calculated", "desorption": {"log10_prefactor_per_second_at_250_C": 17.7, "log10_rate_constant_per_second": {"r²SCAN+rVV10": [10.6, 12.0, 12.9], "rev-vdW-DF2": [11.5, 12.8, "at once"], "optB88-vdW": [9.0, 10.7, 11.8], "HSE06-D3(BJ)": [10.0, 11.5, 12.5], "ωB97M-V": [9.7, 11.3, 12.3], "spread": [2.5, 2.1, null]}}}, "fastest_reaction_by_r²SCAN+rVV10_at_250_C": {"equation": "N–H* + SiMe₃(NMe₂) → N–SiMe₃* + HNMe₂", "sort": "exchange of its NMe₂ with the face's N–H", "lengths_at_its_top_Å": {"N–H, parting": 1.58, "H–N, forming": 1.1, "Si–N, forming": 2.41}, "barrier_eV": {"r²SCAN+rVV10": 1.38, "rev-vdW-DF2": 1.32, "optB88-vdW": 1.37, "HSE06-D3(BJ)": 1.37, "ωB97M-V": 1.45, "spread": "0.13 eV (9%)"}, "top_eV": {"r²SCAN+rVV10": 0.67, "rev-vdW-DF2": 0.69, "optB88-vdW": 0.52, "HSE06-D3(BJ)": 0.61, "ωB97M-V": 0.66, "spread": "0.17 eV (25%)"}, "reaction_energy_with_the_by_product_in_the_gas_eV": {"r²SCAN+rVV10": -0.42, "rev-vdW-DF2": -0.34, "optB88-vdW": -0.43, "HSE06-D3(BJ)": -0.54, "ωB97M-V": -0.44, "spread": "0.20 eV (48%)"}, "desorption_barrier_of_the_by_product_eV": {"r²SCAN+rVV10": 0.5, "rev-vdW-DF2": 0.45, "optB88-vdW": 0.59, "HSE06-D3(BJ)": 0.53, "ωB97M-V": 0.55, "spread": "0.14 eV (28%)"}, "vibrations": "calculated", "log10_prefactor_per_second_at_250_C": 11.4}, "log10_rate_of_the_fastest_reaction_per_site_per_second": {"r²SCAN+rVV10": [-9.9, -8.2, -7.1], "rev-vdW-DF2": [-10.1, -8.4, -7.2], "optB88-vdW": [-8.0, -6.8, -5.9], "HSE06-D3(BJ)": [-9.2, -7.7, -6.6], "ωB97M-V": [-9.8, -8.1, -7.0], "spread": [2.1, 1.6, 1.3]}}}, "inhibitor_layers": {"W(110)": {"form": "a layer of SiC₅H₁₄N from SiMe₃(NMe₂), held by C–W and N–W bonds (SiMe₃(NMe₂) → SiC₅H₁₄N* + ½ H₂)", "molecules_in_the_cell": 3, "molecules_per_nm2": 2.0, "height_Å": 5.4, "bonds_to_the_face": {"Si–W": {"for_each_molecule": 0.3, "mean_Å": 3.18}, "C–W": {"for_each_molecule": 2.3, "mean_Å": 2.36}, "N–W": {"for_each_molecule": 1.0, "mean_Å": 2.4}}, "share_of_the_face_hidden_from_above": 0.84, "widest_opening_from_above_Å": 1.4, "widest_opening_with_one_missing_Å": 7.0, "energy_of_adding_the_first_eV": {"r²SCAN+rVV10": -1.63, "rev-vdW-DF2": -1.39, "optB88-vdW": -1.34, "spread": "0.29 eV (18%)"}, "loss_by_heat": {"equation": "C₅H₁₄NSi* → CH₂* + C₄H₁₂NSi*", "doubts": ["Only the scission of one of each molecule's Si–C bonds was searched. Its other bonds may part far sooner.", "Some of these results are doubtful; see the notes after them."], "top_eV": {"r²SCAN+rVV10": 0.15, "rev-vdW-DF2": 0.16, "optB88-vdW": 0.23, "spread": "0.08 eV (53%)"}, "reaction_energy_eV": {"r²SCAN+rVV10": -0.3, "rev-vdW-DF2": -0.24, "optB88-vdW": -0.12, "spread": "0.18 eV (60%)"}, "vibrations": "calculated and estimated", "log10_rate_of_crossing_its_top_per_molecule_per_second": {"r²SCAN+rVV10": [10.7, 11.0, 11.3], "rev-vdW-DF2": [10.5, 10.9, 11.1], "optB88-vdW": [9.7, 10.2, 10.6], "spread": [1.0, 0.8, 0.7]}, "notes_on_the_results": {"doubts": ["By r²SCAN+rVV10 at 250 °C its product mostly falls back, so its rate of crossing is an upper limit on its decomposing by this path.", "In C₅H₁₄NSi* → CH₂* + C₄H₁₂NSi* nothing was followed to the gas. Its products lie where the path ended, which may be far above their lowest places. So the molecule may decompose nearly as fast as it crosses that top."]}}, "loss_by_H₂O": {"equation": "C₅H₁₄NSi* + H₂O → SiMe₃(NMe₂) + OH*", "doubts": ["Some of these results are doubtful; see the notes after them."], "top_eV": {"r²SCAN+rVV10": 0.29, "rev-vdW-DF2": 0.3, "optB88-vdW": 0.22, "spread": "0.08 eV (28%)"}, "reaction_energy_with_the_by_product_in_the_gas_eV": {"r²SCAN+rVV10": 0.43, "rev-vdW-DF2": 0.32, "optB88-vdW": 0.3, "spread": "0.13 eV (30%)"}, "the_same_with_the_product_settled_to_a_lower_form_which_the_rates_do_not_use_eV": {"r²SCAN+rVV10": 0.1, "rev-vdW-DF2": 0.02, "optB88-vdW": 0.02, "spread": "0.08 eV (80%)"}, "vibrations": "calculated", "log10_rate_per_molecule_per_second": {"r²SCAN+rVV10": [-1.4, -0.8, -0.4], "rev-vdW-DF2": [-1.6, -1.0, -0.5], "optB88-vdW": [-0.6, -0.1, 0.2], "spread": [1.0, 0.9, 0.7]}, "notes_on_the_results": {"doubts": ["The layer is crowded, in that its weakest molecule gains 0.3 eV less than a lone one in r²SCAN+rVV10. Any one molecule's loss can relieve that, so a fast loss may only thin the layer."]}}}, "Si₃N₄": {"no_layer": "No layer was built, since by r²SCAN+rVV10 the whole molecule leaves within a second even at 100 °C, and no reaction that was found would leave a lasting product within an hour at 1 kPa and up to 400 °C."}}, "precursor_on_a_full_layer": {"W(110)": {"note": "These take the layer as given, though r²SCAN+rVV10 doesn't show it to stay at 150 or 250 or 350 °C.", "cell": "1.48 nm², with 147 atoms in the slab and its layer, 2×2 k-points and a cutoff of 510 eV", "doubts": ["Some of these results are doubtful; see the notes after them."], "not_searched": ["No further reaction was searched, since in the learned potential the precursor reacts freely with the face itself."], "whole_molecule": {"held_by": "bonding of its Si to the face's W and bonding of its H to the face's W", "shortest_distances_Å": {"its H to the face's W": 1.82, "its Si to the face's W": 2.59}, "height_of_its_Si_above_the_undisturbed_layer's_highest_heavy_atom_Å": -2.7, "bader_charge_of_the_bound_molecule_e": -0.75, "binding_energy_eV": {"r²SCAN+rVV10": -1.32, "rev-vdW-DF2": -0.93, "optB88-vdW": -1.03, "spread": "0.39 eV (30%)"}, "vibrations": "estimated", "desorption": {"log10_prefactor_per_second_at_250_C": 18.7, "log10_rate_constant_per_second": {"r²SCAN+rVV10": [3.5, 6.4, 8.4], "rev-vdW-DF2": [8.0, 10.1, 11.5], "optB88-vdW": [6.9, 9.2, 10.7], "spread": [4.5, 3.7, 3.1]}}}, "fastest_reaction_by_r²SCAN+rVV10_at_250_C": {"equation": "SiH₃(NiPr₂) → SiH₂(NiPr₂)* + H*, where the product has changes beyond this equation (1 more H parted from the Si)", "doubts": ["Some of these results are doubtful; see the notes after them."], "sort": "scission of its Si–H bond", "lengths_at_its_top_Å": {"Si–H, parting": 2.15}, "barrier_eV": "Its top lies below the bound state that is given.", "top_eV": {"r²SCAN+rVV10": -1.9, "rev-vdW-DF2": -1.45, "optB88-vdW": -1.49, "spread": "0.45 eV (24%)"}, "reaction_energy_eV": {"r²SCAN+rVV10": -2.88, "rev-vdW-DF2": -2.33, "optB88-vdW": -2.33, "spread": "0.55 eV (19%)"}, "vibrations": "from the clean face and estimated", "notes_on_the_results": {"doubts": ["Its saddle wasn't followed down to the reactants and the products.", "The search moved inhibitors by up to 2.7 Å across the face, and the energies include that. No barrier to those moves was calculated, so the layer may block more than this shows.", "Other bonds changed too, or an inhibitor was pushed up, and the energies include that."]}}, "log10_rate_of_the_fastest_reaction_per_site_per_second": {"r²SCAN+rVV10": [4.3, 4.3, 4.3], "rev-vdW-DF2": [4.3, 4.3, 4.3], "optB88-vdW": [4.3, 4.3, 4.3], "spread": [0.0, 0.0, 0.0]}, "notes_on_the_results": {"doubts": ["The search moved inhibitors by up to 2.8 Å across the face, and the energies include that. No barrier to those moves was calculated, so the layer may block more than this shows."]}}}, "precursor_on_a_layer_with_one_molecule_missing": {"W(110)": {"note": "These take the layer as given, though r²SCAN+rVV10 doesn't show it to stay at 150 or 250 or 350 °C.", "cell": "1.48 nm², with 126 atoms in the slab and its layer, 2×2 k-points and a cutoff of 510 eV", "not_searched": ["No further reaction was searched, since in the learned potential the precursor reacts freely with the face itself."], "whole_molecule": {"held_by": "bonding of its Si to the face's W and bonding of its H to the face's W", "shortest_distances_Å": {"its Si to the face's W": 2.52}, "height_of_its_Si_above_the_undisturbed_layer's_highest_heavy_atom_Å": -2.9, "bader_charge_of_the_bound_molecule_e": -0.81, "binding_energy_eV": {"r²SCAN+rVV10": -3.63, "rev-vdW-DF2": -3.14, "optB88-vdW": -3.09, "spread": "0.54 eV (15%)"}, "vibrations": "estimated", "desorption": {"log10_prefactor_per_second_at_250_C": 18.7, "log10_rate_constant_per_second": {"r²SCAN+rVV10": [-24.6, -16.3, -10.7], "rev-vdW-DF2": [-18.8, -11.6, -6.7], "optB88-vdW": [-18.2, -11.1, -6.3], "spread": [6.4, 5.2, 4.4]}}}, "fastest_reaction_by_r²SCAN+rVV10_at_250_C": {"equation": "SiH₃(NiPr₂) → SiH₂(NiPr₂)* + H*", "doubts": ["Some of these results are doubtful; see the notes after them."], "sort": "scission of its Si–H bond", "lengths_at_its_top_Å": {"Si–H, parting": 1.97}, "barrier_eV": {"r²SCAN+rVV10": 0.04, "rev-vdW-DF2": 0.03, "optB88-vdW": 0.03, "spread": "0.01 eV"}, "top_eV": {"r²SCAN+rVV10": -3.6, "rev-vdW-DF2": -3.11, "optB88-vdW": -3.06, "spread": "0.54 eV (15%)"}, "reaction_energy_eV": {"r²SCAN+rVV10": -4.0, "rev-vdW-DF2": -3.49, "optB88-vdW": -3.45, "spread": "0.55 eV (14%)"}, "vibrations": "from the clean face and estimated", "log10_prefactor_per_second_at_250_C": 13.1, "notes_on_the_results": {"doubts": ["By r²SCAN+rVV10 at 250 °C its H could return within a second, so its rate holds only if that H is carried off."]}}, "log10_rate_of_the_fastest_reaction_per_site_per_second": {"r²SCAN+rVV10": [4.3, 4.3, 4.3], "rev-vdW-DF2": [4.3, 4.3, 4.3], "optB88-vdW": [4.3, 4.3, 4.3], "spread": [0.0, 0.0, 0.0]}, "other_reactions": [{"equation": "SiH₃(NiPr₂) → its products* (Si–H parted)", "doubts": ["Some of these results are doubtful; see the notes after them."], "r²SCAN+rVV10": {"reaction_energy_eV": -3.19}, "notes_on_the_results": {"doubts": ["No barrier was found.", "At 250 °C its product mostly falls back.", "That nothing hinders its way from the gas is the learned potential's finding alone."]}}]}}, "comparison": {"about": "These are calculated steps on ideal slabs, and no forecast of whether or where a film grows, even where the methods agree. A rule that we built on such steps called 22 of 50 published cases of selective deposition rightly (44%), where always saying “no selectivity” gets 25. What follows comes from the same states as the rates above. The precursor's uptake is how often an empty site gains it for at least a second. Where the bound molecule stays that long, every collision is assumed to count, less any that a calculated saddle before that state turns back. Otherwise it's the collisions times the chance of its likeliest reaction that leaves its central atom there. It has a range where a product can fall back or carry that atom off, or where the whole molecule, if it ignored its neighbours, would fill most sites but leaves within a second, as the further step that uses that state up takes a second or no time. Where r²SCAN+rVV10 has a by-product leave within that second, its calculated exit is the further step, and gives no range. By our own criterion the inhibitor stays where a lone molecule takes the layer's form within 100 s at 100 Pa, and then can't return to the gas within a second. A form that loses an H to a metal, or an acidic one to a bare metallic nitride's N or a metal's adsorbed O (whose hop to the metal is assumed), stays instead unless it's over 0.2 eV uphill in free energy, with that H adsorbed or gone as H₂ at 0.1 Pa, and always where we lack the H's energy. The layer is then taken to be complete, unless heat removes one of its molecules, or takes one over the top of a scission on a metal (other than a β hydrogen's), within a second, which may only thin it, and the precursor then has no rate. Nor has it where a form that wouldn't last crosses such a top, or loses one of two fragments other than H, sooner than it returns to the gas. Otherwise, where no form stays the surface is taken to be clean, though a few molecules may still break there, and where only another form does, whose layer wasn't calculated, the precursor has no rate. A layer is full by our own cut-off on what a further molecule gains, and a missing molecule's site is as it was before the inhibitor came. Further bonds, cross-links and reactions of a molecule's leftover ligands are left out, and only a few sorts of loss were searched. A form that has given off a by-product is assumed not to return, though on a hydroxylated oxide it might, by taking a neighbouring OH's proton.", "the_inhibitor's_fate": {"W(110)": {"note": "These leave out a possible way of decomposing, which wasn't searched.", "r²SCAN+rVV10": ["thins or decomposes", "thins or decomposes", "thins or decomposes"], "rev-vdW-DF2": ["thins or decomposes", "thins or decomposes", "thins or decomposes"], "optB88-vdW": ["thins or decomposes", "thins or decomposes", "thins or decomposes"]}, "Si₃N₄": {"r²SCAN+rVV10": ["reacts too slowly to stay", "reacts too slowly to stay", "reacts too slowly to stay"], "rev-vdW-DF2": ["reacts too slowly to stay", "reacts too slowly to stay", "reacts too slowly to stay"], "optB88-vdW": ["reacts too slowly to stay", "reacts too slowly to stay", "reacts too slowly to stay"], "HSE06-D3(BJ)": ["reacts too slowly to stay", "reacts too slowly to stay", "reacts too slowly to stay"], "ωB97M-V": ["reacts too slowly to stay", "reacts too slowly to stay", "reacts too slowly to stay"]}}, "log10_of_the_precursor's_uptake_on_W(110)_over_that_on_Si₃N₄": {"without the inhibitor": {"r²SCAN+rVV10": [12.6, 11.4, 10.6], "rev-vdW-DF2": [13.3, 12.0, 11.1], "optB88-vdW": [11.4, 10.4, 9.8], "spread": [1.9, 1.6, 1.3]}}, "at_250_C": {"the inhibitor": "By r²SCAN+rVV10, on W(110) the inhibitor thins or decomposes, and on Si₃N₄ it reacts too slowly to stay. On W(110) heat breaks up a better-held molecule of the layer in very roughly 10^-11 s (C₅H₁₄NSi* → CH₂* + C₄H₁₂NSi*, -0.3 eV), though its fragments may rejoin. What that leaves can differ from the calculated gap. On W(110) H₂O removes a better-held molecule of the layer in about 10^1 s (C₅H₁₄NSi* + H₂O → SiMe₃(NMe₂) + OH*, +0.4 eV), which may only thin it, as it's crowded. What that leaves can differ from the calculated gap.", "without the inhibitor": "By r²SCAN+rVV10, on W(110) the precursor binds by 3.7 eV and stays, and is assumed to be taken up at every collision, which is an upper limit, as any barrier on its way in is left out. On Si₃N₄ the precursor is taken up by reacting (N–H* + SiH₃(NiPr₂) → N–SiH₃* + HNiPr₂), at about 10^-7 s⁻¹. On Si₃N₄ that reaction may have an easier way than the one that is given, so the rate may be too low. Its calculated uptake is at least tenfold faster on W(110) by all 3 methods."}}, "run_times": {"about": "Measured hours of all the calculations that this pair draws on, most of which other records share. A card is a GPU.", "programs": ["dft", "dft", "PET-MAD-S 1.6.0", "simple-dftd3 1.7"], "r²SCAN+rVV10": {"core_hours": 1368.11}, "rev-vdW-DF2": {"core_hours": 91.24}, "optB88-vdW": {"core_hours": 97.25}, "HSE06-D3(BJ)": {"core_hours": 12.29, "card_hours": 0.02}, "ωB97M-V": {"core_hours": 49.71, "card_hours": 0.05}, "searches, and other runs": {"core_hours": 329.86, "card_hours": 0.17}}}